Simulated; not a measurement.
{"formula": "CaIr12B6", "space_group": "R-3m", "property": "Mössbauer parameters", "of": {"nucleus": "193Ir"}, "method": {"name": "r²SCAN", "program": "dft", "known_error": "These runs use's own PAW data, which differ from the ground state's."}, "notes": ["Spin–orbit coupling is left out, which can move the gradients at and beside Ir. In our tests it moved some heavy elements' by next to nothing, and Bi's in Bi₂Se₃ by over half.", "Where the asymmetry is near 1, the signs and Vzz's axis say little."], "structure": {"cell": {"a": 10.211, "c": 8.154}, "sites": [["Ca", "3a", 0, 0, 0], ["Ir", "18g", 0.3648, 0, 0.5], ["Ir", "18h", 0.0878, 0.9122, 0.3598], ["B", "18h", 0.1459, 0.8541, 0.6247]], "relaxed_in": "r²SCAN", "starting_structure": "a calculated one from the Alexandria database"}, "values": {"sites": {"Ir1": {"isomer_shift_mm_per_s": -0.23, "quadrupole_splitting_mm_per_s": -2.64, "Vzz_1e21_V_per_m2": -15.5, "asymmetry": 0.83, "Vzz_axis": "at 40° to its shortest bond (to B)"}, "Ir2": {"isomer_shift_mm_per_s": -0.43, "quadrupole_splitting_mm_per_s": 1.77, "Vzz_1e21_V_per_m2": 11.0, "asymmetry": 0.48, "Vzz_axis": "at 87° to its shortest bond (to B)"}}, "mean_isomer_shift_mm_per_s": -0.33}, "ground_state": {"method": "r²SCAN", "program": "dft", "energy_above_hull_meV_per_atom": 77, "magnetic_order": "none"}, "notes_on_the_results": {"notes": ["The parameters are for atoms at rest. Velocities are for the γ ray of 73 keV. The splitting has the sign of eQVzz, for the ground level's tabulated quadrupole moment Q of +751 mb (Stone, IAEA, INDC(NDS)-0833, 2021). A site's number counts its element's sites in the structure's order.", "By Löwdin's projections in the DFT code, Ir1's d orbitals hold 7.82 electrons, and dxy + dx²−y² − (dxz + dyz)/2 − dz² is +0.03, with z along the axis of Vzz; Ir2's d orbitals hold 7.85 electrons, and dxy + dx²−y² − (dxz + dyz)/2 − dz² is −0.04, with z along the axis of Vzz. These counts move charge from anions to cations, so they compare only between sites with like neighbours, and to about 0.03 electron. A positive imbalance makes Vzz more positive, but uneven p orbitals, which aren't counted, often outweigh it.", "The isomer shift is against Ir metal, from the density at the nucleus by a straight line that is fitted to the measured shifts of 7 sites. So few sites make the known error itself unsure, and five of them are complex ions, which we calculated in salts of our own choice."]}, "run_times": {"this_property": ["r²SCAN single point with electric field gradients (19 atoms, 800 k-points): 1.8 min on 4 vCPUs (Intel Xeon).", "r²SCAN single point with electric field gradients on a coarser k-mesh as a check (19 atoms, 350 k-points): 66 s on 4 vCPUs (Intel Xeon).", "r²SCAN single point (19 atoms, 350 k-points): 16 s on 16 vCPUs (Intel Xeon).", "Together these used 16 vCPU-minutes."]}}